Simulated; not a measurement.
{"formula": "Sc6WO12", "space_group": "R-3", "property": "point defect", "of": {"defect": "interstitial Sc"}, "method": {"name": "HSE06 supercell at one k-point, with the atoms held where r²SCAN left them after a search in PBEsol, and corrected for its size", "program": "VASP 6.6.1, with our DFT code for the band gap and the permittivities, and pydefect 0.10.1 for the correction", "known_error": "This sort of defect wasn't checked systematically, but donors' levels deeper than 0.1 eV were 0.3 eV from measured ones on average, and anion vacancies' 0.5 eV."}, "notes": ["Charges from +3 to +1 were calculated, in a supercell of 114 atoms whose images lie 11.1 Å apart. There, at one mean-value k-point, away from Γ, VASP relaxed eight defect structures with PBEsol, and then, with r²SCAN, the best at each charge that the defect held. A relaxation stops, often at its first step in the second functional, once it is predicted to gain under 4 meV more in the first or 8 meV in the second, and that gain is counted. One that runs out of steps may have up to 50 meV left. The size correction (after Kumagai and Oba) uses a static permittivity of 23 to 34 by axis.", "Where Sc has a partly filled d or f shell, its levels are less sure, since its structures and spins are r²SCAN's, and a hybrid too can misplace such a shell.", "Each charge's spin was chosen in PBEsol, at a k-point that splits degenerate levels, so a higher one may be the true one. Only its likeliest places were calculated, so a lower one may have been missed. Only the nearest neighbours are listed, so longer bonds may be left out.", "In such a compound of W, HSE06's gap may be too wide as well as too narrow, and the levels' depths err with it.", "The remaining notes are on the crystal's structure and ground state.", "In a wide-gap oxide of Ti, V, Nb, Ta, Mo or W, the gap in r²SCAN is typically 0 to 15% below the measured edge of absorption, by our tests."], "caution": "Some of these results are doubtful; see the notes after them.", "structure": {"cell": {"a": 9.242, "c": 8.728}, "sites": [["Sc", "18f", 0.0331, 0.2498, 0.639], ["W", "3a", 0, 0, 0], ["O", "18f", 0.0243, 0.1848, 0.8796], ["O", "18f", 0.0242, 0.2169, 0.3945]], "relaxed_in": "r²SCAN", "starting_structure": "a calculated one from the Materials Cloud three-dimensional crystals database, as copied in the data set Massive Atomic Diversity"}, "values": {"host_band_gap_eV": 4.66, "stable_charges": [3, 2, 1, 0], "further_charges_may_be_stable": true, "transition_levels": [{"charges": "+3/+2", "above_valence_band_eV": 3.6, "below_conduction_band_eV": 1.06}, {"charges": "+2/+1", "above_valence_band_eV": 3.88, "below_conduction_band_eV": 0.78}, {"charges": "+1/0", "above_valence_band_eV": null, "below_conduction_band_eV": null}]}, "ground_state": {"method": "r²SCAN", "program": "our DFT code", "energy_above_hull_meV_per_atom": 0, "magnetic_order": "none"}, "notes_on_the_results": {"notes": ["VASP then ran HSE06 on three of the defect's structures and on the perfect cell, with the atoms held. Those are the states that were stable in r²SCAN or might become so, and the hybrid hasn't tested any other charge. The valence-band top is the perfect cell's highest level, moved by r²SCAN's step from its k-point to the true top, and the gap of 4.7 eV is HSE06's by our DFT code. These values leave out spin–orbit coupling, which narrows the ground state's gap by 0.07 eV.", "As the Fermi level rises through the gap, the defect's charge goes from +3 to +2, then +1, then 0. (+3/+2) lies 3.60 eV above the valence-band top and 1.06 eV below the conduction-band bottom. (+2/+1) lies 3.88 eV above the valence-band top and 0.78 eV below the conduction-band bottom. (+1/0) isn't settled: at a charge of 0, its electron might trap itself in so polar a crystal, and no distortion that would trap it was calculated. It isn't known whether the defect can turn negative.", "Counting from the valence-band top, the study from r²SCAN's energies, in the same gap, has (+3/+2) at 3.59 eV; (+2/+1) at 3.81 eV; (+1/0) not settled.", "At a charge of +3, it has 6 O at 2.04 Å. At a charge of +2, with one unpaired electron and 73% of the atoms' spin on one W, it has 6 O at 2.06 to 2.11 Å. At a charge of +1, it has 6 O at 2.10 to 2.13 Å and 1 W at 2.50 Å."]}, "run_times": {"this_property": ["Our DFT code, HSE06 single point with band energies (19 atoms, 3×3×3 k-mesh, bands at 6 k-points): 71 s on 16 vCPUs (AMD EPYC).", "Our DFT code, r²SCAN single point with band energies (19 atoms, 100 k-points, bands at 4 k-points): 12 s on 4 vCPUs (AMD EPYC).", "Our DFT code, r²SCAN DFPT Γ-point phonons, permittivity and Born charges with their ground state (19 atoms, 54 k-points, further k-points of its own for the field's response): 31 s on 16 vCPUs (AMD EPYC).", "pydefect, finite-size charge corrections, 14 runs: 2 to 5 s each on 4 vCPUs (AMD EPYC), summing to 47 s.", "Its runs, timed or not, include those on the perfect crystal, and the semilocal search for the defect's structures."]}}